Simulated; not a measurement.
{"formula": "RbBeBr3", "space_group": "C2/m", "property": "Bader charges", "method": {"name": "r²SCAN+rVV10, with Bader's analysis of the density", "program": "our DFT code", "known_error": "In our tests on over 100 crystals, our DFT code's and VASP's mean charges of an element differed by 0.01 e in the median, and by about 0.3 e at most, in perchlorates, where our DFT code's match a calculation with all the electrons."}, "notes": ["A Bader charge is not an oxidation state: in a salt it's usually smaller, and in an alloy it also counts how the atoms share the space.", "Our own script averages the atoms' charges, and gives any maximum of the density on a bond between two like atoms of a non-metal or metalloid to those atoms.", "The remaining notes are on the crystal's structure and ground state.", "The gap of a halide in r²SCAN+rVV10 is typically 25 to 35% too narrow, by our tests."], "values": {"mean_charges_e": {"Rb": 0.86, "Be": 1.69, "Br": -0.85}, "mean_basin_volumes_Å3": {"Rb": 28.6, "Be": 2.1, "Br": 38.9}}, "structure": {"cell": {"a": 11.406, "b": 9.34, "c": 5.536, "beta": 92.31}, "sites": [["Rb", "4i", 0.1739, 0, 0.7381], ["Be", "4g", 0, 0.344, 0], ["Br", "4i", 0.3968, 0, 0.212], ["Br", "8j", 0.1133, 0.2171, 0.2323]], "relaxed_in": "r²SCAN+rVV10", "starting_structure": "a calculated one from the Open Quantum Materials Database"}, "ground_state": {"method": "r²SCAN+rVV10", "program": "our DFT code", "energy_above_hull_meV_per_atom": 0, "magnetic_order": "none"}, "run_times": {"this_property": ["Our DFT code, r²SCAN+rVV10 single point with Bader charges (10 atoms, 128 k-points): 14 s on 4 vCPUs (AMD EPYC)."]}}